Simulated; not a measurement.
{"material": "perovskite SrZrO₃ with 1 Al for Zr and 1 interstitial H in 8 formula units, in the lowest arrangement found, stress-free", "wanted": "its permittivity, soft modes and gap, as a capacitor's dielectric", "series": ["perovskite SrMO₃ with 1 Al for M and 1 interstitial H in 8 formula units, in the lowest arrangement found, stress-free: M changes", "perovskite AZrO₃ with 1 Al for Zr and 1 interstitial H in 8 formula units, in the lowest arrangement found, stress-free: A changes", "perovskite SrZrO₃ with 1 Al for Zr in 8 formula units, made neutral, in the lowest arrangement found, stress-free: what makes it neutral changes", "perovskite SrZrO₃ with 1 M for Zr and 1 interstitial H in 8 formula units, in the lowest arrangement found, stress-free: M changes"], "method": "Plane-wave PAW DFT in VASP 6.6.1 (a patched build, r10), at 0 K and without spin, in a neutral periodic cell, Sr₈Zr₇AlHO₂₄. It has a cutoff of 600 eV, mostly the GW potentials, a correction for Pulay stress, and 8 k-points, moved a quarter of a step off Γ. The learned potential PET-MAD relaxed all 4 distinct arrangements of the added and missing atoms. It then searched for distortions from 37 shaken starts, and PBEsol relaxed its lowest 3 minima and went on from the lowest. Each functional relaxed the atoms and the lattice itself, and went on downhill wherever a vibration at Γ was unstable, alone or with a strain, whose stiffness was taken from the learned potential. So only distortions with this cell's period were tried. Force constants are by central differences: along all 120 directions in PBEsol, and along the soft and polar ones (21 in r²SCAN+rVV10 and 20 in the LDA) in the others, with PBEsol's between the rest. Optical permittivities and Born charges are by perturbation theory, which VASP doesn't have for meta-GGAs. So each permittivity that is labelled r²SCAN+rVV10 has that functional's structure and forces, but PBEsol's optical part and Born charges on that structure. For fields of 1 MV/cm, the atoms are relaxed at fixed strain under the field's forces on their zero-field Born charges, with the symmetry that the field leaves. Gaps are on a finer mesh through Γ. A hybrid's is for the r²SCAN+rVV10 structure, as PBEsol's gap there plus the hybrid's change from it on a coarse mesh. The dielectric-dependent hybrid is PBE0 with its share of exact exchange set to 1 over PBEsol's mean optical permittivity there.", "definitions": "Permittivities are relative and at fixed strain, for one domain with classical ions at 0 K, and have no part from moving walls, hopping defects or carriers. a, b and c are the conventional axes of the ideal perovskite structure, as this cell deforms them. Where it shears them, values along a, b and c are along the three perpendicular directions that lie nearest to them. A mean is a third of the trace. A numerical range is for every force constant being 0.1 eV/Å² stiffer or softer, and a permittivity is given as over a value where a direction that carries a dipole is too flat to resolve. The permittivity between two fields is the change in electric displacement over the change in field, each applied to the relaxed cell. An axis's soft mode is the lowest transverse vibration that gives at least a tenth of the ions' permittivity along it, or else the one that gives most. Where several give about a tenth, a slight change in the forces can change which that is. A negative frequency is an imaginary one. A polar distortion is one that allows a polarisation which the ions on their ideal sites wouldn't, and may be only a dopant's off-centring. Shifts are from the nearest ideal sites, less the anions' mean shift. Their polarisation has no part from the electrons, and includes that of the atoms that move around a dopant or vacancy, which isn't ferroelectricity. Space groups hold within 0.012 Å, and coordinations are Hoppe's effective ones. A cell's framework is the bonds of the cations on Zr's sites, up to 1.3 times each one's mean length. The cell counts as its phase while it keeps most of the ideal framework's bonds, gains few others, and keeps roughly its shape, so it may be tilted, distorted, or rebuilt around a dopant.", "known_errors": ["Against measurements, where the first method is judged by marks that were set beforehand. In these checks alone, a cell with any polar distortion counts as having a 1/ε of 0, since none of the measured crystals is ferroelectric.", "1/ε of zirconates, hafnates, scandates and like perovskites at room temperature, in r²SCAN+rVV10, PBEsol and the LDA: 22 values are off by a mean 10%, 13% and 11%, or with signs −2.5%, −8% and −2.3% (mark 20%). That passes.", "1/ε between undoped oxides or their axes, in r²SCAN+rVV10, PBEsol and the LDA: 20 changes are off by 23%, 24% and 26% of their mean size (mark 50%); the sign is right in 20, 20 and 20 of 20 (mark 80%). That passes. Scored again afterwards, with each polar cell's own permittivity: 20 changes are off by 24%, 26% and 26% of their mean size; the sign is right in 20, 19 and 20 of 20.", "1/ε with doping or alloying, in rutile, perovskites and MgO, where Al in rutile has only a sign, in r²SCAN+rVV10, PBEsol and the LDA: 7 changes are off by 132%, 122% and 136% of their mean size (mark 50%); the sign is right in 8, 5 and 7 of 10 (mark 80%). That misses. Scored again afterwards, with each polar cell's own permittivity: 7 changes are off by 62%, 72% and 63% of their mean size; the sign is right in 8, 6 and 7 of 10.", "The permittivity in a field has no check against measurements for such oxides.", "Undoped oxides' soft modes at room temperature, in r²SCAN+rVV10, PBEsol and the LDA: 11 values are off by a mean 17%, 27% and 15%, or with signs −14%, −27% and −9% (mark 15%). That misses.", "Undoped oxides' lattice constants at room temperature, in r²SCAN+rVV10, PBEsol and the LDA: 12 values are off by a mean 0.2%, 0.3% and 1.2%, or with signs −0.2%, −0.3% and −1.2% (mark 0.5%). That passes.", "Undoped oxides' optical permittivity, which for the first method is PBEsol's on its structure, in r²SCAN+rVV10, PBEsol and the LDA: 7 values are off by a mean 15%, 16% and 15%, or with signs 15%, 16% and 15% (mark 10%). That misses.", "Undoped oxides' gaps, mostly optical ones, in HSE06, the dielectric-dependent hybrid, r²SCAN+rVV10, PBEsol and the LDA: 18 values are off by a mean 8%, 6%, 29%, 42% and 40%, or with signs −2.6%, 3.0%, −29%, −42% and −40% (mark 10%); 11 changes are off by 38%, 20%, 38%, 48% and 43% of their mean size (mark 50%); the sign is right in 10, 11, 10, 9 and 10 of 11 (mark 80%). That passes.", "A ferroelectric cell's permittivity is that of one frozen domain. So a dopant or strain that makes it more polar can lower it here, and yet raise it at room temperature, by bringing the Curie point nearer. No such permittivity has a check against measurements.", "A finer k-mesh moved a soft mode's force constant by up to 0.1 eV/Å² in rutile, anatase and SrTiO₃, which is about 3% of a permittivity of 100, and 30% of one of 1,000. Equivalent axes can differ by as much. Four cases were repeated whole on finer meshes, which moved their gaps by under 1%.", "In the first 63 repeats in Quantum ESPRESSO, with other potentials, PBEsol's 1/ε differed by a median 3%. Soft crystals differed more: KTaO₃'s permittivity was about 330 here and 2,500 there, and BaO's 109 and 75.", "A doped cell is one arrangement, and not an average over them. So the arrangement, and the cell's shape, can decide the sign of a change, and of a trend with the share.", "The learned potential slightly favours polar forms. Of the first 135 cells that were searched again from another seed, two ended lower, by 1 and 4 meV per formula unit. "], "doubts": ["Some of these results are doubtful; see the notes after them."], "static_permittivity_along_a_b_c": {"r²SCAN+rVV10": [36.7, 37.5, 32.8], "PBEsol": [42.9, 43.5, 38.4], "LDA": [40.3, 40.1, 34.9]}, "mean_static_permittivity": {"r²SCAN+rVV10": 35.7, "PBEsol": 41.6, "LDA": 38.4}, "principal_static_permittivities": {"r²SCAN+rVV10": [26.4, 30.6, 50.1], "PBEsol": [28.4, 33.6, 62.7], "LDA": [25.7, 30.8, 58.8]}, "optical_permittivity_along_a_b_c": {"PBEsol on the r²SCAN+rVV10 structure": [4.6, 4.59, 4.43], "PBEsol": [4.6, 4.59, 4.43], "LDA": [4.61, 4.59, 4.43]}, "along b (the most polarisable axis in PBEsol)": {"static_permittivity's_numerical_range": {"r²SCAN+rVV10": [35.8, 39.8], "PBEsol": [40.6, 49.2], "LDA": [37.3, 45.7]}, "permittivity_between_fields_of_±1_MV_per_cm": {"r²SCAN+rVV10": 37.3, "PBEsol": 43.3, "LDA": 39.8}, "polarisation_gained_in_each_field_uC_per_cm2": {"r²SCAN+rVV10": [3.23, 3.21], "PBEsol": [3.77, 3.71], "LDA": [3.43, 3.44]}, "energy_stored_in_each_field_J_per_cm3": {"r²SCAN+rVV10": [1.61, 1.59], "PBEsol": [1.88, 1.85], "LDA": [1.7, 1.7]}}, "soft_mode_along_a_b_c_per_cm": {"r²SCAN+rVV10": [66, 72, 72], "PBEsol": [57, 66, 57], "LDA": [58, 65, 58]}, "its_share_of_the_ions'_permittivity": {"r²SCAN+rVV10": [0.1, 0.1, 0.15], "PBEsol": [0.12, 0.1, 0.14], "LDA": [0.28, 0.09, 0.17]}, "the_cell's_lowest_and_highest_optical_vibration_per_cm": {"PBEsol": [40, 2797]}, "gap_eV": {"r²SCAN+rVV10": 4.17, "PBEsol": 3.66, "LDA": 3.69, "HSE06": 5.23, "dielectric-dependent hybrid": 5.71}, "dielectric-dependent_hybrid's_share_of_exact_exchange": 0.22, "space_group": {"r²SCAN+rVV10": "P1, with a polar distortion", "PBEsol": "P1, with a polar distortion", "LDA": "P1, with a polar distortion"}, "a_b_c_A": {"r²SCAN+rVV10": [4.034, 4.097, 4.072], "PBEsol": [4.023, 4.091, 4.062], "LDA": [3.988, 4.056, 4.024]}, "angles_deg": {"r²SCAN+rVV10": [90.0, 89.9, 90.0], "PBEsol": [90.0, 89.9, 90.0], "LDA": [90.0, 89.8, 90.1]}, "volume_per_formula_unit_A3": {"r²SCAN+rVV10": 67.29, "PBEsol": 66.85, "LDA": 65.09}, "mean_polar_shift_of_Zr_along_a_b_c_A": {"r²SCAN+rVV10": [0.014, -0.005, 0.004], "PBEsol": [0.014, -0.005, 0.004], "LDA": [0.012, -0.005, 0.005]}, "polarisation_of_the_ions'_shifts_by_formal_charges_uC_per_cm2": {"r²SCAN+rVV10": 1.1, "PBEsol": 1.2, "LDA": 1.4}, "mean_angle_at_the_anions_that_join_octahedra_deg": {"r²SCAN+rVV10": 159.5, "PBEsol": 158.9, "LDA": 158.2}, "what_explains_them_in_r²SCAN+rVV10": {"by_element": {"Sr": {"mean_bond_A": 2.695, "shortest_bond_A": 2.496, "coordination": 8.6, "largest_shift_A": 0.39, "mean_PBEsol_born_charge_along_a_b_c_e": [2.48, 2.55, 2.54]}, "Zr": {"mean_bond_A": 2.09, "shortest_bond_A": 2.03, "coordination": 5.9, "largest_shift_A": 0.1, "mean_PBEsol_born_charge_along_a_b_c_e": [5.89, 5.84, 5.45]}, "Al": {"mean_bond_A": 1.96, "shortest_bond_A": 1.925, "coordination": 6.0, "largest_shift_A": 0.02, "mean_PBEsol_born_charge_along_a_b_c_e": [3.62, 3.67, 3.63]}, "O": {"largest_shift_A": 0.7, "mean_PBEsol_born_charge_along_a_b_c_e": [-2.75, -2.72, -2.6]}, "H": {"mean_bond_A": 0.99, "shortest_bond_A": 0.99, "coordination": 1.0, "largest_shift_A": 0.58, "mean_PBEsol_born_charge_along_a_b_c_e": [1.24, 0.29, 0.32]}}, "framework's_bonds": {"ideal": 48, "lost": 0, "new": 0}, "valence_edge": {"over_the_mean_potential_at_the_oxygen_cores_eV": 121.82, "elements'_shares": {"O": 0.96}}, "conduction_edge": {"over_the_mean_potential_at_the_oxygen_cores_eV": 125.99, "elements'_shares": {"Zr": 0.81, "Sr": 0.1, "O": 0.08}}}, "changes": {"from": "perovskite SrZrO₃, stress-free", "1000 over the mean static permittivity": {"r²SCAN+rVV10": -1.1, "PBEsol": -2.8, "LDA": -4.5, "methods_agree_on_the_sign": "yes"}, "the permittivity between fields of ±1 MV/cm along the most polarisable axis": {"r²SCAN+rVV10": 1.4, "PBEsol": 3.9, "LDA": 4.7, "methods_agree_on_the_sign": "yes"}, "the gap, in eV": {"r²SCAN+rVV10": -0.13, "PBEsol": -0.1, "LDA": -0.11, "HSE06": -0.12, "dielectric-dependent hybrid": -0.06, "methods_agree_on_the_sign": "yes"}}, "r²SCAN+rVV10_structure": {"cell_A": [[8.068, -0.002, 0.01], [-0.002, 8.193, 0.003], [0.01, 0.003, 8.144]], "fractional_positions": {"Sr": "0.9931 0.0162 0.0119; 0.9773 0.0369 0.4832; 0.9947 0.4962 0.0019; 0.9861 0.4718 0.4871; 0.5181 0.0098 0.0137; 0.5081 0.0083 0.4980; 0.5235 0.4805 0.0115; 0.5049 0.4824 0.4897", "Zr": "0.2530 0.2497 0.2475; 0.2515 0.2494 0.7502; 0.2540 0.7466 0.2397; 0.2566 0.7469 0.7606; 0.7496 0.2502 0.7521; 0.7533 0.7494 0.2520; 0.7555 0.7505 0.7497", "Al": "0.7492 0.2507 0.2485", "O": "0.2369 0.2943 0.9994; 0.9905 0.2510 0.2576; 0.2526 0.9975 0.2037; 0.2608 0.2050 0.4984; 0.0004 0.2054 0.7400; 0.2992 0.9981 0.7879; 0.3075 0.6983 0.0009; 0.0035 0.7445 0.1915; 0.2513 0.4999 0.2979; 0.1742 0.7887 0.5001; 0.0050 0.7822 0.8121; 0.2088 0.5003 0.7077; 0.7579 0.2459 0.0091; 0.5109 0.2490 0.2392; 0.7530 0.0076 0.2535; 0.7424 0.2534 0.4908; 0.5010 0.2990 0.7571; 0.7099 0.9999 0.7428; 0.6971 0.7505 0.0011; 0.5000 0.7569 0.3144; 0.7473 0.4925 0.2492; 0.8336 0.7504 0.5002; 0.5028 0.7203 0.6842; 0.7928 0.5003 0.7559", "H": "0.0545 0.7636 0.5078"}}, "notes_on_the_results": {"doubts": ["In r²SCAN+rVV10, PBEsol and the LDA the cell is polar, so its permittivity may be a frozen ferroelectric's, and far from that at room temperature."]}, "run_times": ["a search with the learned potential PET-MAD (41 atoms): 190 s on 16 vCPUs (Intel Xeon).", "PBEsol relaxation in VASP, 4 runs (41 atoms): 278 to 614 s each on 32 vCPUs (AMD EPYC, Intel Xeon).", "PBEsol forces on displaced atoms in VASP, 15 runs (41 atoms): 981 to 1,798 s each on 32 vCPUs (AMD EPYC, Intel Xeon).", "r²SCAN+rVV10 relaxation in VASP, 2 runs (41 atoms): 1,209 to 1,535 s each on 32 vCPUs (AMD EPYC).", "PBEsol permittivity and Born charges by perturbation theory in VASP, 2 runs (41 atoms): 1,431 to 1,511 s each on 32 vCPUs (Intel Xeon).", "r²SCAN+rVV10 forces on displaced atoms in VASP, 8 runs (41 atoms): 925 to 1,849 s each on 32 vCPUs (AMD EPYC, Intel Xeon).", "r²SCAN+rVV10 relaxation under constant forces in VASP, 2 runs (41 atoms): 796 to 964 s each on 32 vCPUs (AMD EPYC, Intel Xeon).", "r²SCAN+rVV10 levels on a fine mesh in VASP (41 atoms): 906 s on 32 vCPUs (AMD EPYC).", "PBEsol relaxation under constant forces in VASP, 2 runs (41 atoms): 219 to 431 s each on 32 vCPUs (AMD EPYC, Intel Xeon).", "PBEsol levels on a fine mesh in VASP, 2 runs (41 atoms): 408 to 749 s each on 32 vCPUs (Intel Xeon).", "LDA relaxation in VASP (41 atoms): 505 s on 32 vCPUs (AMD EPYC).", "LDA forces on displaced atoms in VASP, 3 runs (41 atoms): 682 to 1,227 s each on 32 vCPUs (AMD EPYC, Intel Xeon).", "LDA permittivity and Born charges by perturbation theory in VASP (41 atoms): 1,192 s on 32 vCPUs (AMD EPYC).", "LDA relaxation under constant forces in VASP, 2 runs (41 atoms): 298 to 341 s each on 32 vCPUs (Intel Xeon).", "LDA levels on a fine mesh in VASP (41 atoms): 611 s on 32 vCPUs (AMD EPYC).", "HSE06 single point in VASP (41 atoms): 905 s on 32 vCPUs (Intel Xeon).", "dielectric-dependent hybrid single point in VASP (41 atoms): 953 s on 32 vCPUs (AMD EPYC)."]}